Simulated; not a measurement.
{"formula": "K4ScNp3O12", "space_group": "Im-3m", "property": "band gap", "method": {"name": "HSE06, without phonons or spin–orbit coupling", "program": "dft", "known_error": "We have no test on such magnets, and in our tests on four magnetic dioxides of actinides HSE06 missed the measured gap by 0.3 eV on average."}, "notes": ["HSE06 with spin–orbit coupling isn't set up here for magnets.", "Spin–orbit coupling, which is left out, splits a partly filled f shell, and may change this gap markedly.", "The remaining notes are on the crystal's structure and ground state.", "A partly filled 5f shell has several states in r²SCAN, and a calculation can end in one that is up to 0.1 eV per atom above the lowest, with another gap and another ranking of the magnetic orders.", "The ground state's moments on neptunium are the spins alone, without the orbital moments that spin–orbit coupling brings. The real moments on neptunium, and their order, may be quite different, or they may vanish.", "r²SCAN puts the filled 5f levels of neptunium too high and the empty ones too low, so the real gap may be much wider than r²SCAN's, as it was by 1.5 to 2 eV in our tests of three dioxides.", "r²SCAN can choose the wrong magnetic order, or give one to a crystal that really has none."], "caution": "The crystal's structure or ground state is in some doubt; see the notes after the results.", "structure": {"cell": {"a": 8.409}, "sites": [["K", "8c", 0.25, 0.25, 0.25], ["Sc", "2a", 0, 0, 0], ["Np", "6b", 0, 0.5, 0.5], ["O", "12d", 0.25, 0, 0.5], ["O", "12e", 0.2585, 0, 0]], "relaxed_in": "r²SCAN", "starting_structure": "a calculated one from the Alexandria database"}, "values": {"band_gap_eV": 2.48, "gap_type": null, "least_direct_gap_eV": null, "band_gap_with_spin_orbit_eV": null}, "ground_state": {"method": "r²SCAN", "program": "dft", "energy_above_hull_meV_per_atom": 22, "band_gap_eV": 0.39, "band_gap_with_spin_orbit_eV": 0.0, "magnetic_order": "antiferromagnetic", "kind_of_order_is_decided_in_this_method": false}, "notes_on_the_results": {"notes": ["Whether the gap is direct is left open, since the calculated cell, of 40 atoms, is nearly 8 copies of a smaller one, whose bands it folds together.", "The remaining notes are on the crystal's structure and ground state.", "In its magnetic order, a distortion shifts atoms by up to 0.06 Å, which is averaged out in the structure that is given."]}, "run_times": {"this_property": ["HSE06 single point with band energies, 2 runs (40 atoms, 3×3×3 k-mesh, bands at 5 k-points, spin-polarised): 11 to 12 min each on 32 vCPUs (Intel Xeon).", "PBEsol+U single point, 2 runs (40 atoms, 4 k-points, spin-polarised): 12 to 14 s each on 4 vCPUs (AMD EPYC).", "PBEsol+U search for the lowest filling of the orbitals (40 atoms, 4 k-points, spin-polarised, light settings): 6.6 min on 4 vCPUs (AMD EPYC).", "Together these used 13 vCPU-hours."]}}